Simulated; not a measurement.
{"formula": "BiGaO3", "space_group": "P2_1/c", "property": "band gap", "method": {"name": "HSE06, without phonons or spin–orbit coupling, but for the values that name the coupling", "program": "dft", "known_error": "In our tests on 56 compounds of Tl, Pb or Bi, HSE06 without spin–orbit coupling missed the measured gap by 0.5 eV on average, and was usually too wide."}, "notes": ["HSE06's band edges were sought on its k-mesh, at points where the ground state's bands lie at or near their edges, and where its own levels pointed to a narrower gap. So a place that symmetry doesn't fix is usually taken from those bands, and is only rough.", "The change that spin–orbit coupling makes to the gap is from HSE06 made self-consistent with it.", "In our tests on 16 gaps under 4 eV, HSE06 with the coupling was 0.2 eV narrower than measured on average, and it can be 1 eV narrower in an ionic crystal.", "Coordinates of k are in the reciprocal axes of the conventional cell."], "caution": "The crystal's structure or ground state is in some doubt; see the notes after the results.", "structure": {"cell": {"a": 7.29, "b": 5.192, "c": 8.456, "beta": 116.82}, "sites": [["Bi", "4e", 0.2073, 0.2255, 0.1151], ["Ga", "4e", 0.4, 0.7411, 0.485], ["O", "4e", 0.1462, 0.6293, 0.4669], ["O", "4e", 0.3239, 0.0815, 0.3893], ["O", "4e", 0.4812, 0.5512, 0.3365]], "relaxed_in": "r²SCAN", "starting_structure": "a calculated one from the Alexandria database"}, "values": {"band_gap_eV": 4.3, "gap_type": "indirect", "valence_top_at": "near k = (0.4, 0, −0.33)", "conduction_bottom_at": "zone-boundary point k = (0.5, 0, 0)", "least_direct_gap_eV": 4.39, "least_direct_gap_at": "near k = (0.43, 0, −0.17)", "band_gap_with_spin_orbit_eV": 4.06, "least_direct_gap_with_spin_orbit_eV": 4.12}, "ground_state": {"method": "r²SCAN", "program": "dft", "energy_above_hull_meV_per_atom": 65, "band_gap_eV": 3.57, "band_gap_with_spin_orbit_eV": 3.34, "magnetic_order": "none"}, "notes_on_the_results": {"notes": ["The remaining notes are on the crystal's structure and ground state.", "Another structure of this formula, a measured one (COD 4002370) in space group Pcca, lies 49 meV per atom below the crystal."]}, "run_times": {"this_property": ["HSE06 single point with band energies, 2 runs (20 atoms): 20 s (18 k-points, bands at 5 k-points) and 25 s (24 k-points, bands at 8 k-points) on 16 vCPUs (AMD EPYC).", "HSE06+SOC single point with band energies (20 atoms, 18 k-points, bands at 5 k-points): 86 s on 32 vCPUs (AMD EPYC).", "Together these used 58 vCPU-minutes."]}}